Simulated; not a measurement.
{"formula": "Cs2RbUS4", "space_group": "P2/m", "property": "magnetic ground state among collinear orders", "method": {"name": "r²SCAN+rVV10", "program": "dft", "known_error": "On compounds of Ce, Yb and the actinides in our tests, it told rightly whether a magnet has a net moment or is an antiferromagnet in 29 of 41, and gave moments to 30 of 43 that have no magnetic order. Its competing phases and elements may have used any of our builds. Put on one zero, their energies agreed within 0.13 meV per atom in nine of ten, but about one magnetic run in fifty ended in another state."}, "notes": ["The moments are spins alone, and a site's is that within a sphere whose radius is about 0.4 of its atom's shortest bond.", "A label such as S1 counts that element's sites, in the structure's order.", "The values with spin–orbit coupling rest on a further run, with no atom moved and the spins started along c. All the others leave it out. A small change in an actinide's spin doesn't show that the coupling matters little.", "A partly filled 5f shell has several states in r²SCAN, and a calculation can end in one that is up to 0.1 eV per atom above the lowest, with another gap and another ranking of the magnetic orders.", "The moments on uranium are the spins alone, without the orbital moment, which opposes the spin and is usually as large or larger. The real moments on uranium, and their order, may be quite different, or they may vanish.", "r²SCAN puts the filled 5f levels of uranium too high and the empty ones too low, so the real gap may be much wider than r²SCAN's.", "With spin–orbit coupling a gap in r²SCAN+rVV10 is usually too narrow, so it needn't be nearer the real one than the gap without."], "caution": "Some of these results are doubtful; see the notes after them.", "values": {"magnetic_order": "antiferromagnetic", "kind_of_order_is_decided_in_this_method": true, "net_moment_μB_per_formula_unit": 0.0, "site_moments_μB": {"U": [1.18, -1.18], "S1": [0.07, -0.07]}, "with_spin_orbit": {"sizes_of_spin_moments_μB": {"U": 1.07}}, "without_it_on_the_same_k_points": {"sizes_of_spin_moments_μB": {"U": 1.18}}, "list_of_orders": [{"order": "the ground state's order (spins opposed in all of the U–U pairs at 4.23 Å, none at 7.92 Å and all at 8.29 Å)", "energy_meV_per_magnetic_atom": -3.1}, {"order": "spins opposed in all of the U–U pairs at 4.23 Å, none at 7.92 Å and none at 8.29 Å", "energy_meV_per_magnetic_atom": -3.1}, {"order": "spins opposed in all of the U–U pairs at 4.23 Å, all at 7.92 Å and none at 8.29 Å", "energy_meV_per_magnetic_atom": -3.1}, {"order": "spins opposed in all of the U–U pairs at 4.23 Å, all at 7.92 Å and all at 8.29 Å", "energy_meV_per_magnetic_atom": -2.8}, {"order": "parallel spins", "energy_meV_per_magnetic_atom": 0}]}, "structure": {"cell": {"a": 7.917, "b": 4.225, "c": 8.293, "beta": 108.12}, "sites": [["Cs", "1a", 0, 0, 0], ["Cs", "1e", 0.5, 0.5, 0], ["Rb", "1f", 0, 0.5, 0.5], ["U", "1g", 0.5, 0, 0.5], ["S", "2m", 0.3016, 0, 0.6855], ["S", "2n", 0.311, 0.5, 0.3171]], "relaxed_in": "r²SCAN+rVV10", "starting_structure": "a calculated one from the Alexandria database"}, "ground_state": {"method": "r²SCAN+rVV10", "program": "dft", "energy_above_hull_meV_per_atom": 33}, "notes_on_the_results": {"notes": ["By their coarse meshes of k-points, the list's energies can be several meV off.", "Spins are opposed in all of the U–U pairs at 4.23 Å. The spins form alternating (011) layers, 3.7 Å apart.", "This is the lowest state found from nine collinear starts. The list's distances and energies, per U, are from rougher runs with fewer k-points, on the structure relaxed from parallel spins. With the full k-points, and relaxed only where that promised a gain, this state lies 3.1 meV per U below parallel spins. Relaxing this order promised next to no gain, so its structure is the one to which the parallel start relaxed. The list leaves out further states, from −0.3 up."]}}